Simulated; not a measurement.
{"material": "amorphous SiO₂/largely crystalline HfO₂ with an oxide layer of 50% Ag and 50% Mg", "family": "dipole layers between amorphous silica and largely crystalline hafnia", "design": {"dopant": "Mg", "codopant": "Ag", "share": 50}, "added_cations_1e14_per_cm2": {"Ag": 3.63, "Mg": 3.63}, "method": "Learned potentials made this structure. NEP89 quenched the two films, and PET-MAD relaxed them, and then, with every mass set to 25 u, melted the middle of the stack at 5000 K, held it at 3200 K for 4.5 ps, cooled it to 1400 K in 9 ps and then to 100 K, and relaxed it. r²SCAN at 500 eV (PAW, Γ point, dipole correction) then relaxed it for up to 12 steps, towards 0.12 eV/Å. Atoms tagged 0 stayed where the potentials put them, and those tagged 2 moved as one body. The undoped stacks' and crystalline oxides' values were calculated beforehand in the DFT code, with the same PAW files. A threshold shift is the vacuum step of a blank, which is the same stack with a layer of HfO₂, less this stack's.", "check_against_measurements": "This method missed its check: for six elements, differences between mean shifts were 0.32 V off, where 0.25 was allowed and predicting no change gives 0.44. That supports a large change's direction, and not its size. The other quantities are unchecked. No measured shift was compared for Ag.", "limits": "There is no silicon channel, gate metal or fixed charge, and the layer was put at the interface by hand. The potentials have no explicit long-range electrostatics. PET-MAD's energies favour large dipoles more than r²SCAN's do, so it probably exaggerates differences between layers. The slab's free faces can set its gap. The melt's height is fixed by an assumed volume for each oxide, which the added thickness mostly repeats.", "note": "This is one small glass. Its step scatters from glass to glass by 0.6 to 1.2 V, depending on the layer, so only the mean of many is a prediction. A state's shares are as the DFT code divides it among the atoms, and another division would give other shares.", "zero_of_the_shifts": "The blank only adds HfO₂ to HfO₂, which should shift nothing, yet its vacuum step lies 0.26 ± 0.05 V from that of the stack with no layer, for an unknown cause. So the zero of these shifts is unsure by about that much, and those from the blank were mostly more negative than the measured ones.", "threshold_shift_of_all_cells_V": {"mean": -0.776, "standard_error": 0.081, "cells": 123, "mean_from_the_stack_with_no_layer": -0.506}, "r2SCAN": {"vacuum_step_hafnia_less_silica_eV": -0.148, "slab_gap_eV": 3.203, "highest_filled_state_shares": {"O": 0.48, "Si": 0.02, "Hf": 0.01, "Ag": 0.49, "Mg": 0.0}, "lowest_empty_state_shares": {"O": 0.45, "Si": 0.06, "Hf": 0.03, "Ag": 0.43, "Mg": 0.03}, "threshold_shift_V": -1.681, "largest_force_left_eV_per_angstrom": 0.451, "dopants": {"Ag": {"effective_coordination_number": 2.66, "oxygen_bond_angstrom": 2.334, "share_of_its_oxygens_on_Si": 0.73, "share_of_its_oxygens_on_Hf": 0.45}, "Mg": {"effective_coordination_number": 4.42, "oxygen_bond_angstrom": 2.047, "share_of_its_oxygens_on_Si": 0.31, "share_of_its_oxygens_on_Hf": 0.81}}, "Si_O_Si_bridges": 42, "oxygens_on_one_Si": 12, "O_O_bonds": 0}, "structure_from_the_learned_potentials": {"cell_angstrom": [10.5, 10.5, 28.0], "elements": "O O Si O O Si O O O O Si Si O Si O O Si Si Si O Si O O O Si Si O O O O Si Si O O O O Si O O O O O Si O Si Si O Si O O O O Si O O O O O O O O Si O Si Si Si O O Si O O O O O Hf O O O O O O Hf Hf Hf Hf O Hf Hf O O O O O O O Hf O Hf O O O O O O Hf O Hf Hf O O Hf O Hf O O O O O Hf Hf Hf O O Hf O O O Hf O O O Hf Hf O O Hf O O O O Hf Hf O O O O Ag Ag Mg O O O Ag Ag Mg Mg O Mg", "tags": "10011100110111100111001010010100011010000001010000110001011001111111010121122121211112211111222221211221122211222122111111112222111221221211222211111111111111", "positions_angstrom": [[8.903, 3.541, 12.291], [4.109, 6.675, 7.464], [1.584, 4.051, 7.988], [9.43, 0.946, 9.167], [7.897, 5.648, 10.797], [1.543, 4.734, 11.141], [2.352, 7.379, 5.711], [8.678, 5.124, 7.604], [10.499, 9.285, 10.224], [5.918, 3.911, 10.741], [1.629, 8.667, 6.432], [9.05, 4.498, 11.006], [7.874, 9.42, 10.017], [1.469, 9.172, 9.538], [6.23, 9.88, 12.413], [1.655, 8.47, 8.058], [7.398, 9.168, 8.52], [2.472, 7.592, 11.886], [7.233, 0.694, 12.219], [2.448, 9.027, 15.37], [3.836, 0.393, 6.289], [2.869, 3.189, 7.52], [1.304, 8.055, 12.829], [0.127, 3.354, 7.823], [2.547, 7.389, 15.392], [7.943, 5.652, 6.24], [7.91, 9.407, 5.42], [2.39, 8.224, 10.395], [6.96, 10.434, 7.6], [2.503, 5.988, 11.563], [5.672, 6.67, 7.884], [6.789, 10.482, 5.98], [5.194, 10.15, 5.739], [2.082, 0.211, 9.521], [4.03, 8.291, 12.254], [5.534, 3.272, 6.646], [9.246, 10.35, 10.26], [0.074, 8.82, 5.944], [6.182, 8.06, 8.58], [6.534, 6.389, 6.553], [7.602, 4.289, 5.368], [2.514, 9.981, 6.037], [3.943, 3.288, 6.29], [3.964, 2.1, 10.206], [9.007, 8.393, 6.146], [4.616, 9.816, 11.99], [3.984, 0.674, 7.895], [2.973, 6.073, 6.458], [8.116, 2.613, 7.271], [3.692, 1.853, 5.535], [8.883, 3.563, 9.704], [1.814, 4.264, 9.595], [9.042, 3.619, 8.119], [3.614, 4.779, 5.636], [7.008, 1.477, 5.335], [5.637, 6.358, 11.701], [8.846, 6.849, 5.594], [1.705, 3.602, 12.283], [7.537, 4.069, 14.413], [8.65, 8.45, 7.745], [5.913, 5.393, 8.852], [3.657, 0.674, 9.483], [7.444, 1.682, 13.506], [8.51, 2.948, 13.754], [5.162, 2.614, 11.219], [6.263, 5.448, 10.528], [10.472, 5.261, 11.11], [4.575, 2.923, 12.685], [7.038, 2.917, 6.105], [6.373, 1.523, 11.134], [1.665, 5.462, 7.209], [4.482, 10.106, 10.391], [0.404, 5.691, 22.658], [9.763, 2.506, 14.637], [2.233, 3.72, 18.355], [8.044, 7.432, 20.65], [5.324, 0.437, 20.845], [3.396, 6.689, 14.2], [8.088, 2.181, 22.604], [1.565, 1.723, 17.976], [0.398, 2.191, 22.664], [2.63, 7.401, 18.617], [8.352, 0.396, 18.4], [7.643, 5.891, 15.587], [5.324, 7.15, 13.675], [0.397, 9.194, 22.665], [6.796, 3.932, 22.231], [8.013, 7.65, 18.467], [6.671, 6.613, 17.26], [1.973, 1.328, 14.849], [9.779, 0.386, 16.854], [5.1, 8.909, 14.665], [8.044, 3.93, 20.646], [8.088, 9.177, 22.61], [5.323, 3.937, 20.841], [1.546, 7.442, 22.236], [0.074, 0.439, 20.848], [0.502, 1.922, 16.137], [2.794, 7.448, 20.649], [5.586, 5.507, 15.14], [7.104, 9.369, 18.109], [8.044, 0.429, 20.652], [5.323, 7.44, 20.843], [0.88, 3.789, 16.805], [2.791, 0.173, 18.57], [0.071, 7.442, 20.849], [4.208, 2.188, 21.131], [6.794, 7.432, 22.234], [9.447, 9.12, 19.005], [3.918, 9.05, 19.104], [1.544, 0.442, 22.239], [8.093, 5.676, 22.605], [9.459, 2.186, 21.133], [3.919, 2.139, 18.997], [5.647, 2.185, 22.658], [2.84, 9.193, 22.609], [1.576, 9.073, 18.076], [3.703, 3.897, 17.019], [4.909, 5.579, 17.193], [3.93, 10.428, 15.082], [8.1, 3.872, 18.439], [4.983, 1.911, 15.318], [9.188, 7.364, 16.828], [5.127, 2.221, 17.305], [2.795, 3.94, 20.645], [2.845, 5.692, 22.6], [2.842, 2.195, 22.607], [9.461, 5.686, 21.132], [7.002, 1.74, 17.764], [9.241, 2.282, 19.0], [3.502, 7.088, 16.758], [9.457, 9.189, 21.136], [6.793, 0.432, 22.236], [4.081, 0.36, 17.064], [5.651, 5.686, 22.655], [4.212, 5.689, 21.127], [6.154, 4.065, 17.816], [0.073, 3.937, 20.847], [1.499, 5.692, 18.51], [8.789, 4.598, 16.695], [1.549, 3.939, 22.234], [4.207, 9.189, 21.134], [5.646, 9.185, 22.662], [2.794, 0.446, 20.652], [4.141, 5.905, 19.008], [8.969, 5.658, 19.037], [8.138, 7.796, 12.025], [1.005, 10.026, 13.643], [2.773, 2.195, 13.135], [8.772, 0.292, 11.793], [1.14, 6.65, 15.682], [7.379, 7.118, 14.05], [1.266, 5.01, 14.083], [0.363, 0.831, 7.557], [0.012, 5.669, 17.099], [10.383, 8.98, 17.137], [3.748, 0.326, 12.933], [5.677, 3.386, 14.24]]}, "structure_after_r2SCAN": {"cell_angstrom": [10.5, 10.5, 28.0], "elements": "O O Si O O Si O O O O Si Si O Si O O Si Si Si O Si O O O Si Si O O O O Si Si O O O O Si O O O O O Si O Si Si O Si O O O O Si O O O O O O O O Si O Si Si Si O O Si O O O O O Hf O O O O O O Hf Hf Hf Hf O Hf Hf O O O O O O O Hf O Hf O O O O O O Hf O Hf Hf O O Hf O Hf O O O O O Hf Hf Hf O O Hf O O O Hf O O O Hf Hf O O Hf O O O O Hf Hf O O O O Ag Ag Mg O O O Ag Ag Mg Mg O Mg", "tags": "10011100110111100111001010010100011010000001010000110001011001111111010121122121211112211111222221211221122211222122111111112222111221221211222211111111111111", "positions_angstrom": [[8.884, 3.134, 12.208], [4.109, 6.675, 7.464], [1.584, 4.051, 7.988], [9.605, 0.821, 9.205], [7.879, 5.384, 10.879], [1.526, 4.482, 11.169], [2.352, 7.379, 5.711], [8.678, 5.124, 7.604], [10.512, 9.092, 10.254], [5.917, 3.676, 10.537], [1.629, 8.667, 6.432], [9.021, 4.245, 11.05], [7.884, 9.425, 9.989], [1.482, 9.005, 9.59], [6.276, 9.554, 12.26], [1.655, 8.47, 8.058], [7.398, 9.168, 8.52], [2.49, 7.3, 11.883], [7.27, 0.368, 12.142], [2.546, 8.722, 15.15], [3.836, 0.393, 6.289], [2.869, 3.189, 7.52], [1.225, 7.757, 12.766], [0.127, 3.354, 7.823], [2.589, 7.092, 15.241], [7.943, 5.652, 6.24], [7.91, 9.407, 5.42], [2.342, 7.95, 10.391], [6.96, 10.434, 7.6], [2.496, 5.714, 11.567], [5.672, 6.67, 7.884], [6.789, 10.482, 5.98], [5.194, 10.15, 5.739], [2.128, 0.024, 9.619], [4.02, 8.014, 12.169], [5.534, 3.272, 6.646], [9.31, 10.214, 10.262], [0.074, 8.82, 5.944], [6.182, 8.06, 8.58], [6.534, 6.389, 6.553], [7.602, 4.289, 5.368], [2.514, 9.981, 6.037], [3.943, 3.288, 6.29], [3.992, 1.86, 10.244], [9.007, 8.393, 6.146], [4.686, 9.495, 11.818], [3.984, 0.674, 7.895], [2.973, 6.073, 6.458], [8.116, 2.613, 7.271], [3.692, 1.853, 5.535], [8.892, 3.426, 9.675], [1.782, 4.167, 9.591], [9.042, 3.619, 8.119], [3.614, 4.779, 5.636], [7.008, 1.477, 5.335], [5.57, 6.065, 11.647], [8.846, 6.849, 5.594], [1.764, 3.28, 12.215], [7.558, 3.664, 14.304], [8.65, 8.45, 7.745], [5.913, 5.393, 8.852], [3.69, 0.477, 9.475], [7.422, 1.275, 13.486], [8.505, 2.518, 13.664], [5.252, 2.389, 11.156], [6.284, 5.228, 10.482], [10.451, 5.0, 11.25], [4.654, 2.72, 12.607], [7.038, 2.917, 6.105], [6.446, 1.287, 11.088], [1.665, 5.462, 7.209], [4.558, 9.824, 10.228], [0.456, 5.126, 22.362], [9.788, 2.043, 14.478], [2.355, 3.217, 18.095], [8.096, 6.867, 20.353], [5.376, -0.129, 20.548], [3.325, 6.376, 13.985], [8.141, 1.615, 22.308], [1.629, 1.262, 17.723], [0.451, 1.626, 22.367], [2.63, 6.885, 18.343], [8.463, -0.164, 18.082], [7.742, 5.435, 15.432], [5.414, 6.778, 13.554], [0.449, 8.628, 22.369], [6.848, 3.366, 21.935], [8.05, 7.143, 18.228], [6.702, 6.099, 17.075], [2.041, 0.962, 14.62], [9.886, -0.198, 16.541], [5.234, 8.524, 14.548], [8.096, 3.364, 20.35], [8.141, 8.612, 22.314], [5.376, 3.371, 20.545], [1.598, 6.877, 21.94], [0.126, -0.126, 20.551], [0.567, 1.422, 15.91], [2.846, 6.882, 20.353], [5.586, 5.128, 14.893], [7.176, 8.845, 17.805], [8.096, -0.137, 20.355], [5.376, 6.874, 20.547], [1.028, 3.362, 16.449], [2.83, -0.364, 18.292], [0.124, 6.876, 20.553], [4.26, 1.622, 20.834], [6.847, 6.867, 21.938], [9.512, 8.56, 18.704], [3.952, 8.509, 18.808], [1.596, -0.124, 21.943], [8.146, 5.111, 22.308], [9.512, 1.621, 20.837], [3.973, 1.656, 18.726], [5.7, 1.62, 22.362], [2.892, 8.628, 22.313], [1.594, 8.576, 17.864], [3.787, 3.394, 16.715], [4.946, 5.09, 16.943], [4.062, 10.055, 14.877], [8.159, 3.29, 18.163], [5.056, 1.483, 15.115], [9.165, 6.788, 16.538], [5.229, 1.727, 17.093], [2.847, 3.374, 20.349], [2.897, 5.126, 22.303], [2.894, 1.629, 22.311], [9.514, 5.12, 20.836], [7.114, 1.248, 17.512], [9.354, 1.725, 18.685], [3.604, 6.656, 16.521], [9.51, 8.623, 20.84], [6.845, -0.134, 21.94], [4.185, -0.111, 16.851], [5.703, 5.12, 22.359], [4.264, 5.123, 20.831], [6.232, 3.572, 17.499], [0.126, 3.371, 20.551], [1.542, 5.146, 18.299], [8.88, 4.047, 16.466], [1.601, 3.374, 21.938], [4.259, 8.624, 20.838], [5.698, 8.619, 22.366], [2.847, -0.12, 20.356], [4.136, 5.32, 18.726], [9.082, 5.097, 18.748], [9.518, 7.162, 12.949], [0.966, 9.795, 13.484], [2.877, 1.846, 12.927], [8.862, 0.102, 11.808], [1.155, 6.542, 15.735], [7.522, 6.677, 13.896], [1.653, 4.305, 14.34], [0.577, 0.886, 7.668], [0.008, 5.14, 17.0], [10.519, 8.345, 16.716], [3.838, 0.026, 12.752], [5.681, 3.103, 14.18]]}, "run_times": ["melt and quench of 2 cells with the learned potential PET-MAD, 64 runs (158 atoms): 2,712 to 5,168 s each on 4 vCPUs (AMD EPYC, Intel Xeon).", "r²SCAN relaxation, 124 runs (158 atoms): 103 to 993 s each on 16 vCPUs (AMD EPYC, Intel Xeon).", "HSE06 single point, 3 runs (158 atoms): 887 to 1,082 s each on 16 vCPUs (Intel Xeon)."]}